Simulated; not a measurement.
{"formula": "Hf2ZnGa3", "space_group": "Cmmm", "property": "orbital make-up of the electronic states", "method": {"name": "r²SCAN, with Löwdin's projections of the states", "program": "our DFT code", "known_error": "In our tests on 61 crystals, our DFT code and VASP agreed within 0.05 eV on a centre and 1 point on a share nine times in ten, but another choice of orbitals often changes a share by 10 to 60% of itself, and typically moves a centre by 0.1 eV, or by 0.3 for an early metal's d and 0.7 for a metal's p."}, "notes": ["Our DFT code projects the states on free atoms' orbitals, made orthogonal by Löwdin's method, and our own script averages over energy, so counts and shares are approximate.", "A shell's centre is the mean energy of the middle 80% of its filled states, over all its element's atoms, and its marks are the means around their 10% and 90% points. Its count includes its share of the bonds, so a formally empty shell has one too.", "In our tests against measurement (in arXiv:1505.05245 and arXiv:2007.11150), r²SCAN put the d states of Zn and Cd 1.6 to 3.2 eV too high.", "Energies are from the Fermi level, and states are counted down to −17 eV. A shell may have gaps between its marks, so its centre is a mean and needn't be a level. Weight in a distant band can pull a mark far out, and the centre too.", "Densities of states are of both spins, and are converged to about 5%, except beside narrow peaks and in dips. Those at the Fermi level are averaged over about 0.1 eV, so beside a steep edge they take in its tail.", "The rest of the states lies in shells that aren't named, such as most elements' outer s, or in no orbital, as between the atoms. Most metals' empty p shells aren't projected on, so their neighbours' counts and shares take in part of that weight.", "These states are calculated without spin–orbit coupling, which would split Hf 5d."], "values": {"filled_shells": {"Hf 5d": {"electrons_per_atom": 3.3, "centre_eV": -2.4, "lower_mark_eV": -6.5, "upper_mark_eV": -0.5}, "Zn 3d": {"electrons_per_atom": 9.9, "centre_eV": -7.63, "lower_mark_eV": -7.9, "upper_mark_eV": -7.2}, "Ga 4s": {"electrons_per_atom": 1.1, "centre_eV": -6.82, "lower_mark_eV": -9.7, "upper_mark_eV": -3.0}, "Ga 4p": {"electrons_per_atom": 2.3, "centre_eV": -3.48, "lower_mark_eV": -8.0, "upper_mark_eV": -1.0}}, "states_at_the_fermi_level_per_eV_per_atom": 0.35, "mean_states_per_eV_per_atom_in_ranges_from_the_fermi_level": {"−1.5 to 0 eV": 0.44, "−0.3 to 0 eV": 0.34, "0 to 0.3 eV": 0.38, "0 to 1.5 eV": 0.32}, "shares_at_the_fermi_level_percent": {"Hf 5d": 62, "Ga 4p": 25, "Ga 4s": 4, "Zn 3d": 1, "the rest": 8}, "states_at_the_fermi_level_per_eV_per_atom_of_its_element": {"Hf 5d": 0.65, "Zn 3d": 0.011, "Ga 4s": 0.03, "Ga 4p": 0.18}}, "structure": {"cell": {"a": 3.918, "b": 12.67, "c": 4.108}, "sites": [["Hf", "4i", 0, 0.3452, 0], ["Zn", "2c", 0.5, 0, 0.5], ["Ga", "2a", 0, 0, 0], ["Ga", "4j", 0, 0.1742, 0.5]], "relaxed_in": "r²SCAN", "starting_structure": "a calculated one from the Alexandria database"}, "ground_state": {"method": "r²SCAN", "program": "our DFT code", "energy_above_hull_meV_per_atom": 31, "magnetic_order": "none"}, "notes_on_the_results": {"notes": ["Within 1.5 eV of the Fermi level the density of states, per eV and atom and averaged over about 0.1 eV, is highest (0.65) at the lower end of that range. Within 1.5 eV of the Fermi level it is lowest (0.19) at +0.80 eV."]}, "run_times": {"this_property": ["Our DFT code, r²SCAN single point with density of states (6 atoms, 900 k-points, 5,184-point k-mesh for the density of states): 27 s on 16 vCPUs (AMD EPYC)."]}}